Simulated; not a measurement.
{"step": "N2O* → NO* + N*", "covered_by": "(Cp)*, 4 in the cell, or 2.3 a nm²", "abbreviations": {"Cp": "cyclopentadienyl, C5H5"}, "face": "Mo(110)", "about": "Part of a network of reactions for the thermal atomic layer deposition of Mo on itself. The slab was cut from the crystal at rev-vdW-DF2's lattice (a = 3.149 Å), and is 6.7 Å thick, with its lowest 50% of atoms held. In rev-vdW-DF2's tests of this slab with Cl, CO and an adatom, a finer k-mesh than the energies' moved an energy of adsorption by up to 0.03 eV (1.5%), a wider cell (where the site was the same) by 0.02 eV (0.8%), and more held layers by 0.02 eV (0.9%), where the percentages are of those energies' mean size. ", "method": "Plane-wave PAW DFT in our DFT code. rev-vdW-DF2 made the structures and vibrations, from starts that learned potentials proposed, and r²SCAN+rVV10, optB88-vdW and RPBE are single points on those structures. optB88-vdW is close kin to rev-vdW-DF2, so their agreement shows little. RPBE has no dispersion, so it binds large fragments too weakly, to the slab and to each other. A star marks what is adsorbed. Energies are electronic, with no zero-point energy unless they say so. PET-MAD ran with D3 dispersion. The slab is Mo100, with its lowest 50 atoms held, in a cell of 1.75 nm² by 22.5 Å, with a dipole correction. Its k-mesh is 2×2 shifted for structures and 3×3 for energies, which are extrapolated from a Gaussian smearing of 0.2 eV. Each energy had a search for lower electronic states. rev-vdW-DF2's also tested for a magnet, and the other methods have spin only where it found one. In a bond or a structure the slab's atoms are marked (s) and the layer's (l), and z is from the slab's highest atom under the layer alone. Atoms count as bonded within 1.22 times the sum of their covalent radii plus 0.1 Å, and hollows of different stacking aren't told apart. Wavenumbers are with the slab held still, so by the reduced mass the stretch of a bond to one of its atoms is too low, by up to about half where that atom is much the lighter. The layer is held still too, so the stretch of a heavy atom's bond to one of its light atoms can be several times too low. The layer's copies are spectators, and whatever the equation names is added to them. Every structure has that same count, which stay whole on the slab but are arranged anew, and its energy is taken against the layer alone, as its own search arranged it, which needn't be the lowest way. What is added can squeeze the spectators into the rest of a small cell, which can cost more than on a wide face at this coverage. Only a metal atom that is added, bare or in a complex, may bond to spectators, and not if one of its ligands is their like. Any other bond to one counts as another species, and so as another step. Whether such a layer would form, or last at a process's temperature, isn't tested here. Each reactant and product is at its lowest found, in a cell of its own with the whole layer. But N2O* was sought by landing the free molecule, so a lower form may lie behind a barrier. A path may pass through such a form, and the values still count from the given one.", "the_layer_alone_in_rev-vdW-DF2": {"copies_by_their_bonds": {"C to 1 Mo; C to 2 Mo (×4)": 4}}, "search": "The learned potential PET-MAD began 18 scans and 40 guesses with the bonds half made, tried tops in 64 further arrangements of the spectators, and refined the lowest. DFT tried 3 of its lowest paths, and a lower one may exist. Moves between sites, of the spectators too, are taken to be faster than the step.", "known_errors": ["Against 15 barriers of small molecules on Ru, Rh, Ir and NiAl, derived from measurements (three are those of functionals that match molecular beams, one of them RPBE), the mean absolute error was 0.41 eV (46% of the mean size) in rev-vdW-DF2, 0.50 (55%) in r²SCAN+rVV10, 0.35 (39%) in optB88-vdW and 0.16 (18%) in RPBE. On average rev-vdW-DF2 put the 7 from the gas 0.56 eV (77%) too low, the 5 splittings on the surface 0.29 eV (31%) too low and the 3 recombinations 0.28 eV (22%) too high. In rev-vdW-DF2, 29 differences between them of over 0.2 eV (0.87 on average) were 58% off, and 86% had the right sign. So rev-vdW-DF2 missed our pass mark (0.2 eV and 25%, with differences under 50% off and 85% right in sign). RPBE met it. Trends between faces are barely tested. No measured case had a halogen, a precursor or a large ligand, or was on Mo or a silicide.", "That check is of clean faces. Among spectators only two values were checked, water's binding among O on Ru and CO's barrier to burning among O on Rh (with 0.44 of a layer, against the measured 0.5), and the mean absolute error was 0.18 eV (20% of the mean size) in rev-vdW-DF2, 0.33 (37%) in r²SCAN+rVV10, 0.18 (21%) in optB88-vdW and 0.27 (30%) in RPBE. These are too few for a pass.", "A lower arrangement may exist. A fragment that is no step's reactant has seldom had such a start.", "Of 161 random states and tops on covered faces, a search twice as long from another seed found one lower by over 0.1 eV for 29 (18%), by 1.12 eV at most, and only a higher one for 25. It found one for 1 of the 2 that had none.", "In 14 random cases with no spin in the narrower cells, VASP's r²SCAN+rVV10 gave the saddles' heights over their two ends within 0.008 eV of this program's on average (1.0% of their mean size), and 0.04 eV at worst."], "outcome": "The top is a saddle that was converged on DFT's forces, with a negative curvature along its mode. DFT relaxations from its two sides gave the structures before and after it. Those could stop at 0.05 eV/Å, so either may be a shelf and no true minimum.", "top_above_the_reactants_eV": {"covered": {"rev-vdW-DF2": 0.45, "r²SCAN+rVV10": 0.48, "optB88-vdW": 0.44, "RPBE": 0.45, "range": "0.04 eV, 9% of their mean size (0.04 eV without RPBE)"}}, "top_above_the_free_molecule_eV": {"covered": {"rev-vdW-DF2": -2.82, "r²SCAN+rVV10": -3.01, "optB88-vdW": -2.9, "RPBE": -1.5, "range": "1.51 eV, 59% of their mean size (0.19 eV without RPBE)", "signs": "agree"}}, "top_above_the_products_eV": {"covered": {"rev-vdW-DF2": 2.41, "r²SCAN+rVV10": 2.66, "optB88-vdW": 2.42, "RPBE": 2.21, "range": "0.45 eV, 19% of their mean size (0.25 eV without RPBE)"}}, "reaction_energy_eV": {"covered": {"rev-vdW-DF2": -1.96, "r²SCAN+rVV10": -2.18, "optB88-vdW": -1.98, "RPBE": -1.75, "range": "0.43 eV, 22% of their mean size (0.22 eV without RPBE)", "signs": "agree"}}, "entrance": "PET-MAD pressed the molecule through the layer onto the slab and lifted it off in several ways, and DFT relaxed only the highest point of the lowest one or two, with the height of its centre held and springs that keep its bonds from stretching far, which can raise it. A point whose layer then moved by over 0.8 Å is passed over, so the easiest way in may be lower. It lay 1.9 Å from the slab, and at -0.98 eV against the free molecule in rev-vdW-DF2. So no clear barrier over the gas was seen, but the potential may hide one further in. The layer moved by up to 0.3 Å in that relaxation, so a point further in may lie higher.", "rates": {"about": "By transition-state theory, at kT/h over the highest in free energy of the top and the two sides, with no tunnelling, diffusion or count of equivalent paths. Where two fragments meet, a constant is per site, and is to be multiplied by both coverages. The adsorbate's atoms vibrate harmonically on a rigid slab, with imaginary modes and those under 50 cm⁻¹ raised to that, which understates the entropy of what is loosely bound. They leave out the layer's own vibrations and the entropy of its arrangements.", "°C": [200, 300, 400], "forward": {"rev-vdW-DF2_zero_point_change_to_the_top_eV": -0.04, "rev-vdW-DF2_prefactor_over_the_top_at_300_°C_per_s": "7.9e+12", "log10_rate_constant_per_s": {"rev-vdW-DF2": [8.5, 9.3, 9.8], "r²SCAN+rVV10": [8.1, 9.0, 9.6], "optB88-vdW": [8.5, 9.3, 9.9], "RPBE": [8.4, 9.2, 9.8], "range": [0.4, 0.3, 0.3], "range_without_RPBE": [0.4, 0.3, 0.3]}}, "backward": {"rev-vdW-DF2_zero_point_change_to_the_top_eV": -0.01, "rev-vdW-DF2_prefactor_over_the_top_at_300_°C_per_s": "7.6e+12", "log10_rate_constant_per_s": {"rev-vdW-DF2": [-12.7, -8.2, -5.1], "r²SCAN+rVV10": [-15.4, -10.4, -7.0], "optB88-vdW": [-12.8, -8.3, -5.2], "RPBE": [-10.6, -6.5, -3.6], "range": [4.8, 3.9, 3.4], "range_without_RPBE": [2.7, 2.2, 1.9]}}, "from_the_gas": {"about": "Of an ideal gas that is trapped at every collision, and then either leaves or takes this step, on 15 sites a nm². It assumes a free way to where the path begins, which may be a ready hole in the layer, so the real chance may be orders of magnitude lower.", "collisions_per_site_and_s_at_10_Pa": [12000.0, 11000.0, 10000.0], "log10_chance_per_collision_if_the_way_in_is_free": {"rev-vdW-DF2": [0.0, 0.0, 0.0], "r²SCAN+rVV10": [0.0, 0.0, 0.0], "optB88-vdW": [0.0, 0.0, 0.0], "RPBE": [0.0, 0.0, 0.0], "range": [0.0, 0.0, 0.0], "range_without_RPBE": [0.0, 0.0, 0.0]}}}, "in_rev-vdW-DF2": {"apart": {"N2O*": "N to 3 Mo; N to 1 Mo; O to 1 Mo", "N*": "N to 3 Mo", "NO*": "N to 3 Mo; O to 2 Mo"}, "along_the_path": {"before": {"eV_against_the_top_on_the_structures_mesh": -0.45, "parting_N1–N2_Å": 1.35, "bonded": "N to 3 Mo; N to 1 Mo; O to 1 Mo"}, "top": {"eV_against_the_top_on_the_structures_mesh": 0.0, "parting_N1–N2_Å": 1.84, "bonded": "N to 3 Mo; N to 1 Mo; O to 1 Mo"}, "after": {"eV_against_the_top_on_the_structures_mesh": -1.8, "parting_N1–N2_Å": 2.77, "bonded": "N to 3 Mo (×2); O to 1 Mo"}}, "at_the_top": {"bonds_to_the_slab_Å": {"N1–Mo(s)": [1.98, 2.03, 2.12], "N2–Mo(s)": [2.08], "O3–Mo(s)": [2.09]}, "own_bonds_Å": {"N2–O3": 1.3}, "bader_charge_e": -1.81, "bader_charges_e": {"N1": -1.02, "N2": -0.14, "O3": -0.65}, "work_function_eV": {"the_layer_alone": 3.47, "with_it": 3.78}, "wavenumbers_cm-1": "311i 185 235 351 364 411 496 553 1021", "to_the_nearest_spectators_Å": ["O3–H(l) 2.51", "O3–H(l) 2.84", "N1–C(l) 2.96"]}}, "notes": ["Some of the clean face's values are from a cell of another width.", "The clean face's top is no saddle."], "doubts": ["Some of these results are doubtful; see the notes after them."], "notes_on_the_results": {"doubts": ["In rev-vdW-DF2 1 of 4 starts of N2O* didn't stay as they were. The lowest of those became N2* + O*, 1.71 eV below the given state, which may be short-lived.", "On PET-MAD 11 of 56 starts of N2O* broke up, so it may split where it reaches the slab, as most of those starts put it in a ready hole in the layer. Its state is only the lowest that stayed whole."]}, "run_times": ["a search for a fragment's layers with the learned potential PET-MAD (190 atoms): 2,971 s on 16 vCPUs (AMD EPYC).", "anneals by molecular dynamics, and relaxations with a learned potential, and not DFT (140 atoms): 164 s on one shared H100.", "relaxations with a learned potential, and not DFT (140 atoms): 1 s on one shared H100.", "rev-vdW-DF2 relaxation of a slab in our DFT code, 5 runs (140 atoms): 162 to 419 s each on 16 vCPUs (AMD EPYC, Intel Xeon).", "rev-vdW-DF2 single point on a slab in our DFT code, with a search for lower electronic states, 4 runs (140 to 143 atoms): 57 to 681 s each on 16 vCPUs (AMD EPYC).", "a search for a fragment's poses with the learned potential PET-MAD (103 atoms): 1,418 s on 16 vCPUs (Intel Xeon).", "a search for a step's saddles with the learned potential PET-MAD, 2 runs (103 to 143 atoms): 1,305 to 3,349 s each on 16 vCPUs (AMD EPYC, Intel Xeon).", "a search for a fragment's poses among spectators with the learned potential PET-MAD (143 atoms): 1,030 s on 16 vCPUs (AMD EPYC).", "rev-vdW-DF2 search for a saddle and its ends in our DFT code, with the learned potential PET-MAD choosing the steps (143 atoms): 3,644 s on 16 vCPUs (Intel Xeon).", "r²SCAN+rVV10 single point on a slab in our DFT code, with a search for lower electronic states, 2 runs (140 to 143 atoms): 541 to 674 s each on 16 vCPUs (Intel Xeon).", "optB88-vdW single point on a slab in our DFT code, with a search for lower electronic states, 2 runs (140 to 143 atoms): 139 to 314 s each on 16 vCPUs (AMD EPYC, Intel Xeon).", "RPBE single point on a slab in our DFT code, with a search for lower electronic states, 2 runs (140 to 143 atoms): 93 to 191 s each on 16 vCPUs (AMD EPYC, Intel Xeon).", "rev-vdW-DF2 force constants of an adsorbate by finite differences in our DFT code (143 atoms): 1,176 s on 16 vCPUs (Intel Xeon)."]}